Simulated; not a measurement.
{"property": "binding energies and charge levels of a defect pair", "host": "SiGe, ordered as zinc blende (the real alloy is random)", "formula": "SiGe", "space_group": "F-43m", "defect": "B on a site of Ge next to Sb on a site of Si", "symbol": "B_Ge–Sb_Si", "method": "The defects' values and the gaps are calculated by DFT, and not measured. The main ones are the hybrid HSE06's, with r²SCAN's beside them where those were obtained. The program is the DFT code, a plane-wave PAW code, at 420 eV, with one mean-value k-point in each supercell. In every functional the cell is held at r²SCAN's lattice, and the host's sites and the distances between them are r²SCAN's. At each charge r²SCAN relaxed many starts in the small cell (sites, bonds made or broken, spins and random moves), and the best of those in the main cell. HSE06 then relaxed the best few at the charges that might be stable, with further starts where a carrier might settle on one atom. In the main cell the lowest states' energies add r²SCAN's change from that k-point to a 2×2×2 mesh. Charged cells have Kumagai and Oba's correction (Phys. Rev. B 89, 195205), by our own code, with the static permittivity. Band edges are the perfect crystal's in the same functional, a hybrid's from a coarse mesh plus r²SCAN's change to a fine one, and they aren't shifted to the measured gap. As a check of the size, r²SCAN's lowest structures were relaxed again in the large cell. There is no spin–orbit coupling, dispersion term or vibrational energy. Each run's spin is collinear and fixed. Open shells with no net spin were tried only on dangling bonds in a covalent crystal, or where some moments had turned over by themselves. Holes on separate anions were mostly tried only with parallel spins, so their net spin is undecided.", "known_error": "Against 60 measured levels of pairs, most of them in Si and none a deep one in an oxide, this method's HSE06 missed by 0.09 eV on average and by at most 0.42, so close levels or spins may be in the wrong order, and 14 of the 60 came out metastable or at or beyond a band's edge. Against 18 measured binding energies HSE06 missed by 0.21 eV on average and by at most 0.74, nearly always binding too strongly. Other functionals' values weren't checked against measurements. Levels in wide-gap oxides and nitrides are probably less sure, since they move with the share of exact exchange. The large cell moved about 95% of r²SCAN's levels and bindings by 0.09 eV or less, though it tends to move a layered host's further. Searching 61 defects again, with three times the random moves, found a lower state in HSE06 for 5 of them, by 0.2 to 0.5 eV, and at 7 of 183 stable charges.", "definitions": "The two parts are nearest neighbours of their kinds of site, and an interstitial lies beside its partner or on an atom beside it. A binding energy is the separate parts' energy less the pair's, so it's positive where they attract. At a fixed charge the parts share it in the cheapest way that their counted states allow, which may leave a hole (h⁺) or an electron (e⁻) to the crystal. At a given Fermi level each has its own stable charge, and electrons come and go at that level. A neutral defect is the lowest of its neutral state and its charged ones with their carriers given to the crystal, at the band's edge or self-trapped. Each charge has the lowest sites, shape and spin that were found for it, so a level may join states on unlike sites. Levels are thermodynamic. Stable charges, structures and unlabelled values are HSE06's. A level at or just beyond an edge is of a localised state, and may lie inside the real gap, above all where HSE06's is too narrow. Another functional's values are for the same charges, from its own valence band, and may lie outside its own gap. They're left out where no such state was obtained in it, or its lowest isn't counted. A state isn't counted if a carrier has over 30% of its weight spread on the far half of the atoms, so shallow, hydrogen-like levels are missing, and such a donor or acceptor shows as charged across the gap. Nor is one in which the host breaks down at an extreme charge, by joining its anions with more holes than the parts bring or by further atoms leaving their sites, though most that have a milder charge's shape do count, as do most pairs with v_O at +2. Such states weren't searched in full. A state's energy is its cell's less the perfect cell's, with its electrons exchanged at the valence band's top and no reservoir for its atoms. Its nearest atoms are in Å from its middle. An atom's moment is the spin in its share of the cell, which can be a neighbour's dangling bond's. A small v is a vacancy.", "notes_with_values_in_HSE06_unless_they_name_another_method": [], "band_gap_eV": {"HSE06": 1.1, "r2SCAN": 0.77}, "binding_energies": {"at_fixed_charge": [{"reaction": "B_Ge(-1) + Sb_Si(+1) → B_Ge–Sb_Si(0)", "binding_eV": {"HSE06": 0.47, "r2SCAN": 0.47, "r2SCAN_in_the_large_cell": 0.45}}], "by_fermi_level_in_HSE06": [{"fermi_level": "the valence band's top", "reaction": "B_Ge(-1) + Sb_Si(+1) → B_Ge–Sb_Si(0)", "binding_eV": {"HSE06": 0.47}}, {"fermi_level": "mid-gap", "reaction": "B_Ge(-1) + Sb_Si(+1) → B_Ge–Sb_Si(0)", "binding_eV": {"HSE06": 0.47}}, {"fermi_level": "the conduction band's bottom", "reaction": "B_Ge(-1) + Sb_Si(+1) → B_Ge–Sb_Si(0)", "binding_eV": {"HSE06": 0.47}}], "between_neutral_defects_in_HSE06": {"binding_eV": {"HSE06": 1.57}, "with_their_carriers_in_the_crystal": ["B_Ge(-1)", "Sb_Si(+1)"]}, "further_apart_in_r2SCAN": {"charge": 0, "about": "Some pairings beyond nearest neighbours, on the nearest pair's kinds of site, each relaxed once at its spin, with no search. A negative energy means that it's bound more strongly.", "pairings": [{"sites_apart_Å": 4.6, "energy_above_the_nearest_pair_eV": {"r2SCAN": 0.21}}]}}, "stable_charges_in_HSE06": [0], "charge_transition_levels": [], "parts_alone": {"B_Ge": {"stable_charges_in_HSE06": [-1], "charge_transition_levels": []}, "Sb_Si": {"stable_charges_in_HSE06": [1], "charge_transition_levels": []}}, "states": [{"method": "HSE06, with r²SCAN's change to the finer mesh in its energy", "charge": 0, "stable_for_fermi_levels_eV": [0.0, 1.1], "net_spin_μB": 0, "structure": "One B lies on a 4-fold site of Ge, with 3 Si at 2.08 Å and 1 Sb at 2.31 Å. One Sb lies on a 4-fold site of Si, with 1 B at 2.31 Å and 3 Ge at 2.63 Å. Those two atoms are 2.31 Å apart.", "energy_eV": {"HSE06": -1711.952}, "of_which_Kumagai_Oba_correction_eV": 0, "nearest_atoms": ["B 0.67 -0.67 0.67", "Sb -0.67 0.67 -0.67", "Si -0.63 -1.81 1.81", "Si 1.81 0.63 1.81", "Si 1.81 -1.81 -0.63", "Ge -2.28 -0.66 -2.28", "Ge -2.28 2.28 0.66", "Ge 0.66 2.28 -2.28"]}], "search": {"charges_tried": [-2, -1, 0, 1, 2], "r2SCAN_relaxations_in_the_small_cell": 192, "r2SCAN_relaxations_in_the_main_cell": 6, "HSE06_relaxations": 1}, "host_crystal": {"lattice": "relaxed in r²SCAN", "primitive_cell_Å": ["2.7725 -2.7725 0.0000", "-2.7725 0.0000 -2.7724", "2.7725 2.7725 0.0000"], "atoms_Å": ["Ge 2.7725 2.7725 0.0000", "Si 1.3863 -1.3863 -1.3862"], "static_permittivity_in_r2SCAN_xx_yy_zz": [13.0, 13.0, 13.0], "supercells": {"small": {"atoms": 64, "nearest_image_Å": 11.1}, "main": {"atoms": 216, "nearest_image_Å": 16.6, "matrix": [[3, 6, 3], [3, 0, 3], [3, 0, -3]], "k_point": [0.23, -0.23, -0.25]}, "large": {"atoms": 512, "nearest_image_Å": 22.2}}}, "run_times": ["search of many r²SCAN relaxations, four at a time, in the small cell, 9 runs (64 atoms): 399 to 1,706 s each on 16 vCPUs (AMD EPYC, Intel Xeon).", "r²SCAN relaxation, in the main cell, 8 runs: 5 to 7 s each on one H100.", "HSE06 band edges, in the primitive cell (2 atoms): 12 s on 32 vCPUs (AMD EPYC).", "r²SCAN band edges, in the primitive cell, 2 runs (2 atoms): 7 to 19 s each on 32 vCPUs (AMD EPYC).", "HSE06 relaxation, in the main cell, 2 runs: 10 to 13 s each on one H100.", "r²SCAN single point, in the main cell on 2×2×2 k-points, 4 runs: 7 to 8 s each on one H100.", "r²SCAN single point, in the main cell: 4 s on one H100.", "r²SCAN relaxation, in the large cell, 2 runs: 13 to 17 s each on one H100."]}